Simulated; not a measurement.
{"formula": "Gd2ZrO5", "space_group": "Cmcm", "property": "band gap and magnetic moments under pressure", "method": {"name": "r²SCAN, from cells of slightly less and more volume with the shape and atoms relaxed, at 0 K", "program": "dft", "known_error": "In our tests of r²SCAN on nine mostly stiff crystals without moments, the gap's dE/d ln V was on average 1.0 eV from the measured one and its dE/dP 7 meV per GPa, though a soft crystal's error per GPa can be many times that, and those tests say nothing of a magnet's slopes."}, "notes": ["The remaining notes are on the crystal's structure and ground state.", "The gap in r²SCAN is typically 20 to 30% too narrow, by our tests.", "r²SCAN can choose the wrong magnetic order, or give one to a crystal that really has none."], "caution": "Some of these results are doubtful; see the notes after them.", "values": {"gap_slope_with_pressure_meV_per_GPa": 3.7, "gap_slope_with_log_volume_eV": -0.53, "least_direct_gap_slope_with_log_volume_eV": -0.58, "log_moment_slope_with_log_volume": 0.02, "hydrostatic_bulk_modulus_GPa": 144}, "structure": {"cell": {"a": 4.135, "b": 11.406, "c": 10.972}, "sites": [["Gd", "8f", 0, 0.1397, 0.0674], ["Zr", "4c", 0, 0.8252, 0.25], ["O", "4c", 0, 0.2671, 0.25], ["O", "8f", 0, 0.049, 0.6193], ["O", "8f", 0, 0.2884, 0.5883]], "relaxed_in": "r²SCAN", "starting_structure": "a calculated one, made by putting other elements into a structure from the Materials Project or the Crystallography Open Database and relaxing it with the learned potential PET-OMat"}, "ground_state": {"method": "r²SCAN", "program": "dft", "energy_above_hull_meV_per_atom": 54, "band_gap_eV": 4.29, "magnetic_order": "antiferromagnetic"}, "notes_on_the_results": {"notes": ["With 2% less and more volume (steps of 0.02 in ln V), and the shape and atoms relaxed, in the same magnetic order, the pressure changes by +3.01 and −2.77 GPa, which is a bulk modulus of 144 GPa. Each 1% of volume changes a by 0.39%, b by 0.26% and c by 0.35%.", "The r²SCAN gap changes by +8 meV when squeezed and by −14 meV when stretched, so dE/d ln V is −0.53 eV and dE/dP is 3.7 meV per GPa. The two sides differ, so that slope is rough.", "The least direct gap changes by +9 meV when squeezed and by −14 meV when stretched, so its dE/d ln V is −0.58 eV and its dE/dP is 4.0 meV per GPa.", "The integral of the spin density's size, which is 1.77 μB per atom, changes by −0.04% when squeezed and by +0.04% when stretched, so d ln m/d ln V is 0.02.", "A slope of under 1 eV in the volume is within the method's error, so even its sign is unsure.", "The remaining notes are on the crystal's structure and ground state.", "Learned potentials relaxed some other structures of this formula and put them higher, and DFT didn't calculate them, so one may still be lower."]}, "run_times": {"this_property": ["r²SCAN relaxation in a fixed cell, 6 runs (16 atoms, 180 k-points, spin-polarised): from 31 s (3 steps) to 76 s (5 steps) on 16 vCPUs, summing to 5.2 min.", "r²SCAN single point with band energies, 3 runs (16 atoms, 180 k-points, bands at 32 k-points, spin-polarised): 27 to 34 s each on 16 vCPUs (AMD EPYC), summing to 89 s.", "Together these used 1.8 vCPU-hours."]}}